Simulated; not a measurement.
{"formula": "Au6ZnBi", "space_group": "P4/mmm", "property": "optical response and colour of a metal", "method": {"name": "r²SCAN", "program": "dft", "known_error": "In our tests on 21 metals, its reflectance near 633 nm missed the measured one by 4 percentage points in the median, but by 19 to 28 in copper, TiN and AuAl₂, and in an earlier test by 38 in VN."}, "notes": ["The spectrum is that of independent particles, without local fields or spin–orbit coupling. The free electrons' damping isn't calculated, but taken as 0.1 eV. The transitions between bands are smeared by 0.1 eV, and their lifetimes, which would smooth peaks and dips, are left out.", "A reflectance is a flat surface's at normal incidence, and the colour is that of its mirror reflection in daylight. They and ε are means over polarisations. The film is free-standing and has that mean ε, and the sunlight is AM1.5G. The sphere is far smaller than the wavelength, and a value for a range is a mean over photon energy.", "r²SCAN puts the filled d bands of Au too high, so any transitions from them begin too low, in a true metal by some tenths of an eV.", "The lowest plasmon is taken as the first energy at which ε₁ rises through zero with an ε₂ under 2, or under 5 if that zero is sharp. The strongest peak of energy loss can lie far higher. Over 8 eV ε₁ often grazes zero, so the plasmon can be many eV wide, and another zero could have counted. Its energy hasn't been tested against measurement."], "structure": {"cell": {"a": 4.161, "c": 8.619}, "sites": [["Au", "1a", 0, 0, 0], ["Au", "1b", 0, 0, 0.5], ["Au", "4i", 0, 0.5, 0.2245], ["Zn", "1c", 0.5, 0.5, 0], ["Bi", "1d", 0.5, 0.5, 0.5]], "relaxed_in": "r²SCAN", "starting_structure": "a calculated one from the Alexandria database"}, "values": {"unscreened_plasma_energy_of_free_electrons_eV": 5.93, "least_unscreened_plasma_energy_over_polarisations_eV": 5.22, "polarisation_of_plasmon_and_onset": "across c", "lowest_plasmon_eV": 10.65, "interband_onset_eV": null, "reflectance_percent": {"450 nm": 64, "550 nm": 68, "633 nm": 74, "650 nm": 74}, "permittivity_at_633_nm": {"ε1": -17, "ε2": 17}, "interband_ε2": {"0.5 eV": 120, "0.75 eV": 69, "1 eV": 40, "1.25 eV": 36, "1.5 eV": 27, "2 eV": 15, "3 eV": 7.8, "5 eV": 5.5}, "plasmonic_quality_−ε1/ε2_at_633_nm": 1.0, "colour_CIELAB": {"L*": 86, "a*": 3, "b*": 5, "C*": 5}, "sunlight_absorbed_by_an_opaque_piece_percent": 26, "daylight_through_a_10_nm_film_percent": 27, "width_of_hyperbolic_range_eV": 0.0, "absorption_of_a_small_sphere_in_water_um2_per_um3": {"400 to 700 nm": 19, "700 to 1350 nm": 3.0}, "mean_interband_ε2_from_800_to_2500_nm": 53}, "ground_state": {"method": "r²SCAN", "program": "dft", "energy_above_hull_meV_per_atom": 95, "magnetic_order": "none"}, "notes_on_the_results": {"notes": ["The free electrons' plasma energy is 5.93 eV (6.2 across c and 5.2 along c). The plasmon is given for light polarised across c, where the crystal conducts best. With the transitions between bands, the lowest plasmon lies at 10.65 eV, where that polarisation's ε₁ rises through zero and ε₂, with the free electrons' part, is 1.9.", "For light polarised across c, the ε₂ of the transitions between bands is already over 1 at 0.3 eV, the lowest energy that is looked at, so no onset is given. A clear window, in which it stays under 1 just above the plasmon, is looked for only where the plasmon lies under 5 eV.", "The absorption of a small sphere of it in water has no strong, clear peak between 0.5 and 5 eV, but rises to 88 μm² per μm³ by 5 eV. The sphere's plasmon needs ε₁ near −3.5 and a small ε₂."]}, "run_times": {"this_property": ["r²SCAN single point with independent-particle optics (8 atoms, 384 k-points, 192-point k-mesh for the optics, 117 bands, k·p interpolation between the k-points): 45 s on 4 vCPUs (AMD EPYC)."]}}